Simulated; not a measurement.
{"formula": "Ga4Sb2O9", "space_group": "Pbam", "property": "relaxed structure and formation energy", "method": {"name": "r²SCAN", "program": "dft", "known_error": "On oxides and halides in our tests, it missed measured formation enthalpies by 0.07 eV per atom and volumes by 1% on average. Its competing phases and elements may have used any of our builds. Put on one zero, their energies agreed within 0.13 meV per atom in nine of ten, but about one magnetic run in fifty ended in another state."}, "notes": ["A learned potential took the relaxation's first steps, and DFT finished it. No distortion of lower symmetry was looked for, except any that an order of spins or orbitals brings, so the crystal may be unstable against one.", "The values with spin–orbit coupling rest on a further run, with no atom moved. All the others leave it out.", "The hull is built from a list of measured and predicted phases of these elements, in the same method. Most of those were relaxed by a learned potential and then loosely by DFT, which in a few left the potential's cell as it was.", "A label such as Ga1 counts that element's sites, in the structure's order.", "The formation energy is relative to α-Ga, rhombohedral Sb and O₂ molecules.", "Our list of phases has no other structure of this formula, so none was compared.", "The gap in r²SCAN is typically 20 to 30% too narrow, by our tests."], "structure": {"cell": {"a": 8.041, "b": 8.121, "c": 5.875}, "sites": [["Ga", "4e", 0, 0, 0.2418], ["Ga", "4g", 0.1523, 0.3391, 0], ["Sb", "4h", 0.1855, 0.6727, 0.5], ["O", "2c", 0, 0.5, 0], ["O", "4g", 0.1274, 0.9013, 0], ["O", "4h", 0.1431, 0.9221, 0.5], ["O", "8i", 0.1406, 0.2033, 0.2588]], "relaxed_in": "r²SCAN", "before_relaxation": {"source": "a guess, made by putting other elements into another crystal's structure, and relaxing or resizing it with learned potentials", "space_group": "Pbam", "cell": {"a": 8.019, "b": 8.159, "c": 5.868}, "sites": [["Ga", "4e", 0, 0, 0.2419], ["Ga", "4g", 0.1518, 0.3395, 0], ["Sb", "4h", 0.1841, 0.6744, 0.5], ["O", "2c", 0, 0.5, 0], ["O", "4g", 0.1276, 0.9016, 0], ["O", "4h", 0.1431, 0.9223, 0.5], ["O", "8i", 0.1401, 0.2036, 0.2586]]}}, "values": {"formation_energy_eV_per_atom": -1.862, "energy_above_hull_meV_per_atom": 0, "cohesive_energy_eV_per_atom": 4.66, "band_gap_eV": 3.28, "gap_is_direct": false, "least_direct_gap_eV": 3.35, "density_g_per_cm3": 5.77, "volume_Å3_per_atom": 12.79, "magnetic_order": "none", "formation_energy_with_spin_orbit_eV_per_atom": -1.857, "band_gap_with_spin_orbit_eV": 3.27, "least_direct_gap_with_spin_orbit_eV": 3.34, "dimensions_of_bonding": 3, "is_polar": false, "nearest_neighbours_Å": {"Ga–O": 1.79, "Sb–O": 2.01}, "neighbours": {"Ga1": "6 O (2 at 1.93, 2 at 2.00 and 2 at 2.01 Å) [GaO₆ octahedron, angles 82 to 97°]", "Ga2": "4 O (1 at 1.79, 1 at 1.84 and 2 at 1.88 Å) [GaO₄ tetrahedron, angles 102 to 117°]", "Sb": "4 O (2 at 2.01, 1 at 2.05 and 1 at 2.46 Å) [SbO₄, all to one side, with angles of 73, 90 and 155°]", "O1": "2 Ga at 1.79 Å (180° apart)", "O2": "3 Ga (1 at 1.84 and 2 at 1.93 Å)", "O3": "2 Ga at 2.01 Å and 2 Sb at 2.05 and 2.46 Å", "O4": "2 Ga at 1.88 and 2.00 Å and 1 Sb at 2.01 Å"}, "shortest_distances_of_other_pairs_Å": {"Ga–Ga": 2.84, "Ga–Sb": 3.27}, "lowest_mixture_of_other_formulas": [{"formula": "Ga2O3", "space_group": "C2/m", "share_of_atoms": 0.667, "formation_energy_eV_per_atom": -2.087, "structure_is_from": "the Materials Project"}, {"formula": "Sb2O3", "space_group": "Fd-3m", "share_of_atoms": 0.333, "formation_energy_eV_per_atom": -1.406, "structure_is_from": "the Materials Project"}], "energy_above_that_mixture_meV_per_atom": -2}, "notes_on_the_results": {"notes": ["Through its 6 O, Ga1 shares edges with 2 Ga and 2 Sb, and corners with 4 Ga (Ga–O–Ga 118 to 129°) and 2 Sb. Through its 4 O, Ga2 shares corners with 5 Ga (Ga–O–Ga 118 to 180°) and 2 Sb. Through its 4 O, Sb shares edges with 2 Ga, and corners with 4 Ga and 2 Sb (Sb–O–Sb 136°).", "The relaxed crystal is itself among the listed phases, one built by analogy with a form of Bi₂Ga₄O₉.", "No moments survive from a start with parallel spins.", "The band gap is indirect, from a point near k = (0, 0.2, 0) to the zone-boundary point k = (0, 0, 0.5). The least direct gap lies at a point near k = (0, 0.12, 0.5). Here k is in the reciprocal axes of the conventional cell."]}, "run_times": {"relaxation_and_ground_state": ["The learned potential PET-MAD, first guess at the structure, which DFT may not use (30 atoms): 21 s on 4 vCPUs (AMD EPYC).", "r²SCAN single point, 2 runs (30 atoms): 12 s (16 k-points) and 25 s (24 k-points, spin-polarised) on 4 vCPUs (AMD EPYC).", "r²SCAN single point (30 atoms, 120 k-points): 9 s on 16 vCPUs (AMD EPYC).", "r²SCAN relaxation (30 atoms, 24 k-points, 5 steps): 12 s on 16 vCPUs (AMD EPYC).", "r²SCAN single point with band energies, 3 runs (30 atoms, 24 k-points): from 9 s (bands at 30 k-points) to 20 s (bands at 93 k-points) on 16 vCPUs (AMD EPYC), summing to 46 s.", "r²SCAN+SOC single point with band energies (30 atoms, 16 k-points, bands at 16 k-points): 21 s on 16 vCPUs (AMD EPYC).", "Together these used 27 vCPU-minutes."]}}